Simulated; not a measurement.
{"formula": "CaHg", "space_group": "Pm-3m", "property": "Bader charges", "method": {"name": "r²SCAN, with Bader's analysis of the density", "program": "our DFT code", "known_error": "In our tests on over 100 crystals, our DFT code's and VASP's mean charges of an element differed by 0.01 e in the median, and by about 0.3 e at most, in perchlorates, where our DFT code's match a calculation with all the electrons."}, "notes": ["A Bader charge is not an oxidation state: in a salt it's usually smaller, and in an alloy it also counts how the atoms share the space.", "Our own script averages the atoms' charges, and gives any maximum of the density on a bond between two like atoms of a non-metal or metalloid to those atoms.", "Electrons between the atoms, as in an electride, count as an atom's unless the density has a maximum there.", "The values leave out spin–orbit coupling."], "caution": "The crystal's structure or ground state is in some doubt; see the notes after the results.", "structure": {"cell": {"a": 3.755}, "sites": [["Ca", "1a", 0, 0, 0], ["Hg", "1b", 0.5, 0.5, 0.5]], "relaxed_in": "r²SCAN", "starting_structure": "a calculated one from the Materials Project"}, "values": {"mean_charges_e": {"Ca": 1.36, "Hg": -1.36}, "mean_basin_volumes_Å3": {"Ca": 15.0, "Hg": 37.9}}, "ground_state": {"method": "r²SCAN", "program": "our DFT code", "energy_above_hull_meV_per_atom": 0, "magnetic_order": "none"}, "notes_on_the_results": {"notes": ["The remaining notes are on the crystal's structure and ground state.", "Learned potentials relaxed some other structures of this formula and put them higher, and DFT didn't calculate them, so one may still be lower."]}, "run_times": {"this_property": ["Our DFT code, r²SCAN single point with Bader charges (2 atoms, 4,000 k-points): 4 s on 4 vCPUs (AMD EPYC)."]}}